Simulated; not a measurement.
{"property": "adsorption energy beyond DFT", "adsorbate": "AlMe3", "adsorbate_name": "trimethylaluminium", "adsorbate_formula": "C3H9Al", "surface": "bare anatase TiO₂(101)", "series": ["Adsorption of the methylaluminium chlorides on bare anatase TiO₂(101), changing the number of Cl", "Adsorption of compounds of Al on bare anatase TiO₂(101), changing the ligands", "Adsorption of the compounds MMe3 on bare anatase TiO₂(101), changing the central atom M", "Adsorption of AlMe3 on bare oxides, changing the oxide", "Adsorption of AlMe3 on bare TiO₂ and SrTiO₃, changing the form and face"], "definition": "The energy of the slab with one adsorbate, less those of the relaxed clean slab and the free adsorbate, so that a negative one means binding. It has no zero-point, thermal or spin–orbit term.", "slab": "The slab was cut from the bulk crystal, with 4 corrugated layers, of which the lowest is held. Its back is bare and relaxed. Its cell has 96 O and 48 Ti, and one adsorbate on one side, which is 0.86 per nm².", "structures": "A value beyond DFT is from single points on r²SCAN+rVV10's lattice and structures, and not at its own minimum. The structure with the adsorbate is the lowest found in which it stays whole, from poses that learned potentials proposed. Its Al is bonded to 1 O of the surface; 1 of its C is bonded to 1 Ti of the surface.", "methods": {"RPA": "Exact exchange and the RPA's correlation on PBEsol's orbitals, with PAW, cutoffs of 570 eV for the orbitals and 200 eV for the response, and the DFT code's own corrections for that cutoff and for the mesh. It takes the whole slab, without spin, in a cell 28 Å high, with the Γ point, and the free adsorbate in a box. rSE adds renormalised single excitations.", "the functionals": "Plane-wave PAW DFT, with a dipole correction and Gaussian smearing of 0.01 eV, extrapolated to none. r²SCAN+rVV10 relaxed the slabs at a cutoff of 570 eV with the Γ point. rev-vdW-DF2, RPBE-D3, HSE06-D3 and ωB97M-V are self-consistent single points on those structures, at 510 eV (570 for ωB97M-V). D3 is the dftd3 library's, with zero damping for RPBE and Becke–Johnson damping for HSE06. The free adsorbate is in a box, at Γ, relaxed from a conformer that the learned potential OrbMol chose. The DFT code's cutoffs are the middle of a smooth edge, and its single points have its search for lower electronic states. The slab's runs have no spin, and that with the adsorbate was tested for a magnetic state. Another of this case's structures may have a partly filled band, so this one and the clean slab also had single points with a Γ-centred 3×3 mesh. Those move its energy in r²SCAN+rVV10 only by 0.01 eV (1% of the first value), and the first mesh's values are kept. The lowest few structures were ranked again on the denser mesh, which gives the other relaxed structures' energies."}, "known_errors": {"beyond DFT": "This sort of face and adsorbate is unchecked against measurements. Against 13 measured energies of small molecules on bare TiO₂, RPA+rSE erred by 0.23 eV (29%) on average, nearly all by binding too strongly, which missed our marks; RPA erred by 0.06 eV (8%) on average, which met our marks; r²SCAN+rVV10 erred by 0.14 eV (18%) in the same cases. rSE can overshoot in bonds to a metal with an empty d shell. In 76 adsorptions on covalent faces, mostly weak ones (with a median of 0.4 eV), correcting a cluster to CCSD(T) moved RPA+rSE by 0.03 eV (6%) on average, and the RPA alone lay 0.09 eV (17%) from the result. In tests of convergence alone, a finer mesh or a higher response cutoff moved the RPA by 0.01 eV (1%) on average.", "the functionals": "Against 25 measured energies of small molecules on bare MgO, TiO₂ and ZnO, r²SCAN+rVV10 passed our check. It missed them by 0.12 eV on average (20% of their mean), always binding too strongly, and changes between like cases by 0.08 eV (23%). The other methods' errors in the energies were 9% in rev-vdW-DF2, 17% in RPBE-D3, 24% in HSE06-D3 and 19% in ωB97M-V. None of those adsorbates had Al, so this case counts as unchecked. In 76 adsorptions of molecules on silicon and, less often, its oxide and nitride, mostly weak ones, the mean differences from our values corrected to CCSD(T) were 8% (0.05 eV) for r²SCAN+rVV10, 10% for rev-vdW-DF2, 12% for ωB97M-V, 15% for RPBE-D3 and 17% for HSE06-D3. In 70 random cases, two searches that were at least as thorough as this one differed by over 0.05 eV in five (by up to 1.2 eV, or about 50%), and in a sixth only one of them found a minimum with the molecule whole. So a lower structure is missed in a few per cent or more. In 25 cases, 1.3 to 2 times the area moved the energy by 0.02 eV on average (1%), and 0.19 at most. In 27 cases on nine crystalline faces, a slab half as thick again moved it by 0.01 eV on average (1%) and 0.08 at most, but on rutile TiO₂(110) the thickness moved it by up to 0.3 eV (12%)."}, "notes": ["The energies count from a single molecule, but its vapour can be largely dimers or larger clusters, from which it would bind less strongly."], "adsorption_energy_eV": {"RPA+rSE": -1.79, "RPA": -1.34, "r²SCAN+rVV10": -1.65, "rev-vdW-DF2": -1.37, "RPBE-D3": -1.37, "HSE06-D3": -1.8, "ωB97M-V": -1.59}, "agreement": "All the methods agree on the sign.", "parts_of_RPA+rSE_eV": {"without_correlation": -0.38, "RPA_correlation": -0.96, "single_excitations": -0.45}, "structure": {"about": "In Å, from the slab's nearest atom, with z along the outward normal.", "cell_ang": [[11.325, 0.0, 0.0], [0.0, 10.247, 0.0], [0.0, 0.0, 34.0]], "adsorbate": ["Al 0.02 -0.39 1.78", "C 1.73 0.12 2.57", "H 1.73 -0.06 3.65", "H 1.93 1.19 2.44", "H 2.59 -0.41 2.16", "C -0.12 -2.48 1.51", "H 0.58 -2.54 2.35", "H 0.15 -3.38 0.94", "H -1.13 -2.67 1.89", "C -1.64 0.21 2.62", "H -2.54 -0.07 2.06", "H -1.74 -0.21 3.63", "H -1.65 1.30 2.74"], "nearest_atoms_of_the_slab": ["O 0.00 0.00 0.00", "Ti -0.02 -1.81 -0.76", "O -0.02 -3.62 -1.52", "O -3.81 -0.11 -0.08", "O 3.77 -0.11 -0.08", "O 1.89 -2.22 -0.72", "O 1.85 -5.21 -0.09", "O -1.94 -2.22 -0.74", "O -1.90 -5.21 -0.09", "Ti 1.88 -4.05 -1.52", "Ti -1.93 -4.05 -1.52", "Ti 3.77 -1.71 -0.94", "Ti -0.02 1.07 -1.53", "Ti -3.81 -1.71 -0.95"]}, "run_times": ["the RPA on PBEsol's orbitals, in the DFT code, 2 runs (144 to 157 atoms): 79 to 82 s each on one H200.", "the RPA on PBEsol's orbitals, for the free adsorbate, in the DFT code (13 atoms): 27 s on one H100."]}